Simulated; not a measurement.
{"formula": "Cs2In2(Te4O10)(TeO3)2", "space_group": "P-1", "property": "Bader charges", "method": {"name": "r²SCAN, with Bader's analysis of the density", "program": "our DFT code", "known_error": "In our tests on over 100 crystals, our DFT code's and VASP's mean charges of an element differed by 0.01 e in the median, and by about 0.3 e at most, in perchlorates, where our DFT code's match a calculation with all the electrons."}, "notes": ["Sites are numbered by element in the order of the structure's list, and are given only where an element's atoms differ by 0.05 e or more.", "A Bader charge is not an oxidation state: in a salt it's usually smaller, and in an alloy it also counts how the atoms share the space.", "Our own script averages the atoms' charges, and gives any maximum of the density on a bond between two like atoms of a non-metal or metalloid to those atoms.", "The values leave out spin–orbit coupling.", "The remaining notes are on the crystal's structure and ground state.", "The gap in r²SCAN is typically 20 to 30% too narrow, by our tests."], "values": {"mean_charges_e": {"Cs": 0.91, "In": 2.05, "Te": 2.32, "O": -1.24}, "charges_of_unlike_sites_e": {"Te1": 2.29, "Te2": 2.38, "Te3": 2.29}, "mean_basin_volumes_Å3": {"Cs": 36.6, "In": 11.6, "Te": 19.3, "O": 16.4}}, "structure": {"cell": {"a": 5.831, "b": 7.849, "c": 11.349, "alpha": 79.27, "beta": 89.44, "gamma": 70.03}, "sites": [["Cs", "2i", 0.1743, 0.6128, 0.3385], ["In", "1a", 0, 0, 0], ["In", "1f", 0.5, 0, 0.5], ["Te", "2i", 0.0721, 0.8276, 0.6524], ["Te", "2i", 0.2191, 0.5136, 0.9206], ["Te", "2i", 0.4856, 0.0227, 0.1655], ["O", "2i", 0.1108, 0.4708, 0.1016], ["O", "2i", 0.1683, 0.222, 0.4278], ["O", "2i", 0.1724, 0.7611, 0.9194], ["O", "2i", 0.2278, 0.5778, 0.7341], ["O", "2i", 0.2413, 0.127, 0.9025], ["O", "2i", 0.2761, 0.8928, 0.1477], ["O", "2i", 0.2884, 0.8168, 0.5296], ["O", "2i", 0.4076, 0.0775, 0.6733]], "relaxed_in": "r²SCAN", "starting_structure": "a measured one from the Crystallography Open Database"}, "ground_state": {"method": "r²SCAN", "program": "our DFT code", "energy_above_hull_meV_per_atom": 0, "magnetic_order": "none"}, "run_times": {"this_property": ["Our DFT code, r²SCAN single point with Bader charges (26 atoms, 100 k-points): 21 s on 16 vCPUs (AMD EPYC)."]}}